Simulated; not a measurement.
{"formula": "Mn2SiS4", "space_group": "Pnma", "property": "lattice thermal conductivity", "of": {"temperature_K": 600}, "method": {"name": "the phonons' Boltzmann equation with three-phonon, four-phonon and isotope scattering but none by spins, and wave-like tunnelling between branches, on forces from r²SCAN", "program": "The DFT code, phono3py 4.13 and FourPhonon 1.3, with our own scripts for the force constants", "known_error": "In our test of r²SCAN near 300 K on 7 crystals with such strongly damped phonons, it was typically a factor of 1.4 from the measured value, and mostly too low. None of those was a metal or a magnet, or held hydrogen."}, "notes": ["The conductivity is a mean over directions, for the perfect lattice as it is at 0 K, whether or not that survives to this temperature.", "The force constants were fitted to the forces in 50 randomly displaced supercells, with Born charges found by perturbation theory with PBEsol+U, on the crystal as relaxed in that, with a U of 3.9 eV on Mn.", "The forces are those of the antiferromagnetic state that was calculated, at 0 K. Heat that the spins carry is left out, and so is their scattering of phonons. That scattering would lower the lattice's part, above all where the spins are disordered. In our test at 300 K, MnF₂, MnO and MnTe, and NiO and Fe₂O₃ with a U, came out at 0.7 to 1.4 times their measured conductivities, but Cr₂O₃ at 3.4 times.", "The strongest bonds set the cubic forces' share, which says little of a loosely held atom.", "The carriers' medians are weighted by the heat that each mode carries, and that of the free path needn't be the product of the other two. These medians follow whichever modes still carry the heat, so more scattering can raise them.", "Branches are counted from the lowest at each wavevector.", "The phonons' mesh has 189 wavevectors, and a listed mode's share of the heat is that of all its equivalent wavevectors together. The modes nearest Γ also stand for the longer waves that the mesh misses, so their shares, and those of the lowest frequencies, depend on the mesh. The four-phonon rates are sampled at random, so the lifetime and share of a mode that is scattered mostly that way can be far off.", "Tunnelling between branches is in the conductivity, and is left out of the shares of the heat and of the medians.", "The grains' walls are taken to scatter every phonon. The values by axis within one grain have the bulk crystal's tunnelling.", "An element's sites are numbered in the order in which the structure lists them.", "The heat capacity and the diffusivity too are the vibrations' alone.", "Wavevectors q are in the reciprocal axes of the conventional cell.", "The remaining notes are on the crystal's structure and ground state.", "r²SCAN can choose the wrong magnetic order, or give one to a crystal that really has none."], "caution": "Some of these results are doubtful; see the notes after them.", "structure": {"cell": {"a": 12.618, "b": 7.379, "c": 5.921}, "sites": [["Mn", "4a", 0, 0, 0], ["Mn", "4c", 0.2293, 0.25, 0.4904], ["Si", "4c", 0.4102, 0.25, 0.9074], ["S", "4c", 0.0663, 0.25, 0.7373], ["S", "4c", 0.4075, 0.25, 0.2629], ["S", "8d", 0.1669, 0.5225, 0.2538]], "relaxed_in": "r²SCAN", "starting_structure": "a measured one from the Crystallography Open Database"}, "values": {"conductivity_W_per_m_K": 1.3, "conductivity_by_axis_W_per_m_K": {"a": 0.97, "b": 1.3, "c": 1.7}, "isotopically_pure_conductivity_W_per_m_K": 1.3, "conductivity_in_100_nm_grains_W_per_m_K": 1.1, "conductivity_by_axis_within_one_100_nm_grain_W_per_m_K": {"a": 0.85, "b": 1.1, "c": 1.4}, "frequency_below_which_heat_is_carried_in_100_nm_grains_cm-1": {"50%": 52, "90%": 149}, "percent_of_heat_by_the_lowest_three_branches_in_100_nm_grains": 64, "lattice_thermal_diffusivity_mm2_per_s": 0.65, "isochoric_heat_capacity_MJ_per_m3_K": 2.03, "heat_carriers": {"median_free_path_nm": 15, "median_speed_km_per_s": 2.9, "median_lifetime_ps": 4.6, "percent_of_heat_capacity_that_carries_half_the_heat": 0.4}, "frequency_below_which_heat_is_carried_cm-1": {"50%": 45, "90%": 125}, "percent_of_heat_by_frequency_cm-1": {"0 to 50": 55, "50 to 75": 24, "75 to 100": 7, "100 to 125": 4, "125 to 150": 2, "150 to 175": 1, "175 to 200": 1, "200 to 225": 1, "225 to 250": 1, "over 250": 5}, "percent_of_heat_by_branch": {"1": 20, "2": 29, "3": 22, "4": 3, "5": 6, "6": 1, "7 to 84": 20}, "modes_that_carry_the_most_heat": [{"branch": 3, "at": "q = (0, 0, 1/9)", "equivalent_wavevectors": 2, "frequency_cm-1": 42, "speed_km_per_s": 6.5, "lifetime_ps": 16, "percent_of_heat": 8.3}, {"branch": 2, "at": "q = (0, 1/7, 1/9)", "equivalent_wavevectors": 4, "frequency_cm-1": 31, "speed_km_per_s": 3.3, "lifetime_ps": 24, "percent_of_heat": 5.8}, {"branch": 2, "at": "q = (1/3, 0, 1/9)", "equivalent_wavevectors": 4, "frequency_cm-1": 36, "speed_km_per_s": 3.2, "lifetime_ps": 17, "percent_of_heat": 5.0}, {"branch": 3, "at": "q = (0, 1/7, 0)", "equivalent_wavevectors": 2, "frequency_cm-1": 35, "speed_km_per_s": 5.3, "lifetime_ps": 14, "percent_of_heat": 4.9}, {"branch": 2, "at": "q = (1/3, 1/7, 1/9)", "equivalent_wavevectors": 8, "frequency_cm-1": 41, "speed_km_per_s": 3.1, "lifetime_ps": 8.0, "percent_of_heat": 3.7}, {"branch": 3, "at": "q = (0, 1/7, 1/9)", "equivalent_wavevectors": 4, "frequency_cm-1": 52, "speed_km_per_s": 5.7, "lifetime_ps": 4.4, "percent_of_heat": 3.2}, {"branch": 1, "at": "q = (1/3, 1/7, 1/9)", "equivalent_wavevectors": 8, "frequency_cm-1": 36, "speed_km_per_s": 2.7, "lifetime_ps": 6.1, "percent_of_heat": 2.2}, {"branch": 1, "at": "q = (1/3, 1/7, 0)", "equivalent_wavevectors": 4, "frequency_cm-1": 31, "speed_km_per_s": 2.7, "lifetime_ps": 9.9, "percent_of_heat": 2.1}], "heat_capacity_weighted_anharmonic_linewidth_percent_of_frequency": 6.2, "cubic_forces_at_classical_thermal_displacements_percent_of_harmonic": 25, "four_phonon_percent_of_heat_carrying_phonons_scattering": 16, "tunnelling_percent_of_conductivity": 26}, "ground_state": {"method": "r²SCAN", "program": "dft", "energy_above_hull_meV_per_atom": 0, "magnetic_order": "antiferromagnetic"}, "notes_on_the_results": {"notes": ["The conductivity would be 16% higher without four-phonon scattering, and unchanged in the relaxation-time approximation.", "Our own correction for the longest sound waves, which phono3py's mesh samples poorly, gives 14% of the conductivity.", "Tunnelling isn't calculated again for the mean values without four-phonon scattering, with one isotope of each element and in grains, but is held at 0.35 W/(m K).", "By the fitted force constants, the lowest optical mode at Γ is 58 cm⁻¹, moving the atoms mostly along b, with 56% of its kinetic energy on Mn (51% on Mn1) and 38% on S (19% on S1 and 10% on S2); and the lowest mode of the waves that double the cell, at q = (1/2, 0, 0), is 37 cm⁻¹, moving the atoms mostly along c, with 45% of its kinetic energy on Mn (23% on Mn1 and 22% on Mn2) and 45% on S (22% on S3 and 12% on S1). Under 40 cm⁻¹ the fit can be off by tens of cm⁻¹, and can hide a weak instability.", "At 600 K its phonons are strongly damped. Heat then also shifts their frequencies, which is left out, and can change the value by a third or more.", "A separate calculation of its harmonic spectrum, by frozen waves, found no imaginary mode at its own wavevectors.", "The remaining notes are on the crystal's structure and ground state.", "Without a U, the gap in r²SCAN of a compound with moments on an open d shell can be several times too narrow."]}, "run_times": {"this_property": ["Drawing of randomly displaced supercells: 2 s on 4 vCPUs (AMD EPYC).", "r²SCAN single point, 22 runs (spin-polarised): from 30 s (84 atoms, 2×2×2 k-mesh) to 4.1 min (112 atoms, 6 k-points) on 16 vCPUs, summing to 28 min.", "r²SCAN single point, 23 runs (spin-polarised): from 65 s (140 atoms, 2 k-points) to 3.8 min (84 atoms, 2×2×2 k-mesh) on 4 vCPUs, summing to 51 min.", "r²SCAN single point, 9 runs (spin-polarised): from 4 s (140 atoms, 4 k-points) to 5 s (140 atoms, 8 k-points) on one H100 GPU, summing to 39 s.", "PBEsol+U single point (28 atoms, 16 k-points, spin-polarised): 15 s on 4 vCPUs (Intel Xeon 6975P-C).", "PBEsol+U single point (28 atoms, 105 k-points, spin-polarised): 20 s on 16 vCPUs (AMD EPYC).", "PBEsol+U relaxation (28 atoms, 16 k-points, spin-polarised, 5 steps): 51 s on 4 vCPUs (Intel Xeon).", "PBEsol+U single point with band energies (28 atoms, 105 k-points, bands at 80 k-points, spin-polarised): 43 s on 16 vCPUs (AMD EPYC).", "PBEsol+U single point with band energies (28 atoms, 105 k-points, bands at 13 k-points, spin-polarised): 94 s on 4 vCPUs (AMD EPYC 9R45).", "PBEsol+U DFPT permittivity and Born charges with their ground state (28 atoms, 36 k-points, 192-point k-mesh for the field's response in a reduced basis, spin-polarised): 4.2 min on 32 vCPUs (AMD EPYC).", "phono3py and FourPhonon, phonon Boltzmann transport with three-phonon scattering and randomly sampled four-phonon processes, after a fit of force constants to given forces (28 atoms, 189 three-phonon q-points): 5.4 min on 16 vCPUs (Intel Xeon).", "Together these used 15 vCPU-hours and 39 s of an H100."]}}